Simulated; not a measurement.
{"formula": "Ga2S3", "space_group": "Cc", "property": "surface energy and band edges", "of": {"face": "(2 0 1)", "terminations": ["S, with Ga at 0.71 Å beneath it as cut", "S, with Ga at 0.48 Å and S at 1.00 Å beneath it as cut"]}, "method": {"name": "r²SCAN on a slab", "program": "dft"}, "notes": ["The cut isn't flat, but goes round some atoms.", "The cut breaks 5.6 Ga–S (2.32 Å) bonds per nm², for the two new faces together.", "The slab's two sides differ, so its energy and stress are their means, and any pair of numbers is in the order of the terminations.", "The slab is bare and stoichiometric. A learned potential (PET-OMat) chose its cut.", "The remaining notes are on the crystal's structure and ground state.", "The gap in r²SCAN is typically 20 to 30% too narrow, by our tests."], "caution": "Some of these results are doubtful; see the notes after them.", "structure": {"cell": {"a": 11.254, "b": 6.458, "c": 7.059, "beta": 121.07}, "sites": [["Ga", "4a", 0, 0.0664, 0], ["Ga", "4a", 0.1591, 0.4023, 0.4903], ["S", "4a", 0.0303, 0.4128, 0.1076], ["S", "4a", 0.2021, 0.0893, 0.6343], ["S", "4a", 0.3631, 0.413, 0.117]], "relaxed_in": "r²SCAN", "starting_structure": "a measured one from the Crystallography Open Database", "slab": {"atoms": 60, "thickness_A": 18.4, "surface_cell": {"a": 6.46, "b": 11.53, "gamma": 106.3}}}, "values": {"mean_surface_energy_J_per_m2": null, "ionisation_energy_eV": null, "electron_affinity_eV": null}, "ground_state": {"method": "r²SCAN", "program": "dft", "energy_above_hull_meV_per_atom": 0, "magnetic_order": "none"}, "notes_on_the_results": {"notes": ["As cut, the slab has an electric field inside, from a polar cut or from charge that passes between its sides, and it wasn't relaxed. Another termination of this face needn't have one. Such a field tilts a slab's levels, and makes its energy depend on its thickness. So its figures are unreliable, and none is given as a value."], "on_the_method": {"known_error": "None applies, since it gives no value."}}, "run_times": {"this_property": ["The learned potential PET-OMat, first guess at the structure, which DFT may not use (10 atoms): 11 s on 4 vCPUs (AMD EPYC).", "The learned potential PET-OMat, screening and relaxations of candidate slabs, 4 runs (at most 128 atoms): from 77 s (1 face) to 3.9 min (14 faces) on 16 vCPUs, summing to 8.0 min.", "r²SCAN relaxation in a fixed cell, 5 runs (cell with vacuum): from 95 s (40 atoms, 6 k-points, 6 steps) to 19 min (40 atoms, 36 k-points, 10 steps) on 16 vCPUs, summing to 33 min.", "r²SCAN single point, 12 runs: from 14 s (30 atoms, 12 k-points, cell with vacuum) to 9.1 min (60 atoms, 45 k-points, cell with vacuum) on 16 vCPUs (AMD EPYC), summing to 27 min.", "r²SCAN single point, 6 runs: from 9 s (10 atoms, 60 k-points) to 80 s (40 atoms, 4 k-points, cell with vacuum) on 4 vCPUs (AMD EPYC), summing to 2.5 min.", "r²SCAN single point with band energies, 2 runs (cell with vacuum): 3.0 min (60 atoms, 9 k-points, bands at 17 k-points) and 3.7 min (40 atoms, 72 k-points, bands at 20 k-points) on 16 vCPUs (AMD EPYC).", "r²SCAN single point with band energies, 2 runs (10 atoms, bands at 1 k-point): 7 s (48 k-points) and 7 s (36 k-points) on 4 vCPUs (AMD EPYC).", "HSE06 single point with band energies (10 atoms, 48 k-points, bands at 3 k-points): 72 s on 16 vCPUs (AMD EPYC).", "HSE06 single point, 2 runs (cell with vacuum): 7.4 min (40 atoms, 4 k-points) and 14 min (30 atoms, 12 k-points) on 16 vCPUs (AMD EPYC).", "Together these used 26 vCPU-hours.", "These runs were for 4 cuts of its faces together."]}}